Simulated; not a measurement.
{"formula": "K3Bi", "space_group": "P6_3cm", "property": "spin–orbit splittings at the band edges", "method": {"name": "r²SCAN with spin–orbit coupling", "program": "dft", "known_error": "In our tests on 11 semiconductors with no atom heavier than tellurium, r²SCAN's split-off energies were typically 5% under the measured ones (in Carrier and Wei, arXiv:cond-mat/0403409), while its gaps are usually too narrow, and its spin splittings have had only one test against measurement (Sakano et al., arXiv:1205.3005)."}, "notes": ["The bands, and so the gap, were made self-consistent with spin–orbit coupling, with no atom moved.", "The remaining notes are on the crystal's structure and ground state.", "The ground state's two gaps alone don't show whether spin–orbit coupling has inverted the bands.", "Without spin–orbit coupling, the gap in r²SCAN+rVV10 of a compound of Pb, Bi or Po can be far wider than the real one, as it is in PbTe and Bi₂Te₃.", "With spin–orbit coupling a gap in r²SCAN+rVV10 is usually too narrow, unless the bands are inverted, so it needn't be nearer the real one than the gap without."], "caution": "Some of these results are doubtful; see the notes after them.", "values": {"r²SCAN_gap_without_the_coupling_eV": 0.48, "r²SCAN_gap_with_the_coupling_eV": 0.09, "valence_top_at": "Γ", "conduction_bottom_at": "Γ", "valence_spin_splitting_meV": 0, "valence_spin_splitting_coefficient_α_eV_Å": "under 0.05", "conduction_spin_splitting_meV": 0, "conduction_spin_splitting_coefficient_α_eV_Å": "under 0.05"}, "structure": {"cell": {"a": 10.608, "c": 10.839}, "sites": [["K", "2a", 0, 0, 0], ["K", "4b", "1/3", "2/3", 0.0715], ["K", "6c", 0.3076, 0, 0.2129], ["K", "6c", 0.3562, 0, 0.88], ["Bi", "6c", 0.331, 0, 0.5464]], "relaxed_in": "r²SCAN+rVV10", "starting_structure": "a calculated one from the Materials Project"}, "ground_state": {"method": "r²SCAN+rVV10", "program": "dft", "energy_above_hull_meV_per_atom": 0, "magnetic_order": "none"}, "notes_on_the_results": {"notes": ["In so narrow a gap the coupling may have inverted the bands, which this calculation doesn't check.", "Without the coupling, neither edge is a threefold level that lies clear of the other bands, so no split-off energy is given.", "Spins at the valence edge: the band's two branches lie within 1 meV of each other. Near Γ they have no splitting that is linear in k, or one with a coefficient under 0.05 eV Å.", "Spins at the conduction edge: the band's two branches lie within 1 meV of each other. Near Γ they have no splitting that is linear in k, or one with a coefficient under 0.05 eV Å. The fit gives about 0.005, which is too small to be resolved here."]}, "run_times": {"this_property": ["r²SCAN single point (24 atoms, 3×3×3 k-mesh): 27 s on 4 vCPUs (AMD EPYC).", "r²SCAN single point (24 atoms, 4×4×4 k-mesh): 15 s on 16 vCPUs (AMD EPYC).", "r²SCAN single point with band energies, 2 runs (24 atoms, 3×3×3 k-mesh): 32 s (bands at 31 k-points) and 34 s (bands at 39 k-points) on 16 vCPUs (AMD EPYC).", "r²SCAN+SOC single point with band energies (24 atoms, 3×3×3 k-mesh, with a search for the band edges over many further k-points): 2.4 min on 16 vCPUs (AMD EPYC).", "Together these used 62 vCPU-minutes."]}}